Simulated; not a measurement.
{"formula": "Sr4AsSe2I", "space_group": "P2/m", "property": "band gap", "method": {"name": "HSE06, without phonons or spin–orbit coupling, but for the values that name the coupling", "program": "dft", "known_error": "In our tests on 150 semiconductors to which it gave 1 to 4 eV, HSE06 missed the measured gap by 0.3 eV on average, and was up to about 1 eV too narrow in ionic ones."}, "notes": ["The change that spin–orbit coupling makes to the gap is from HSE06 made self-consistent with it."], "structure": {"cell": {"a": 7.771, "b": 4.512, "c": 7.828, "beta": 108.79}, "sites": [["Sr", "2m", 0.2668, 0, 0.7786], ["Sr", "2n", 0.2501, 0.5, 0.2315], ["As", "1a", 0, 0, 0], ["Se", "1e", 0.5, 0.5, 0], ["Se", "1g", 0.5, 0, 0.5], ["I", "1f", 0, 0.5, 0.5]], "relaxed_in": "r²SCAN+rVV10", "starting_structure": "a calculated one from the Alexandria database"}, "values": {"band_gap_eV": 1.22, "gap_type": "direct", "valence_top_at": "Γ", "conduction_bottom_at": "Γ", "least_direct_gap_eV": 1.22, "band_gap_with_spin_orbit_eV": 1.19, "least_direct_gap_with_spin_orbit_eV": 1.19}, "ground_state": {"method": "r²SCAN+rVV10", "program": "dft", "energy_above_hull_meV_per_atom": 59, "band_gap_eV": 0.83, "band_gap_with_spin_orbit_eV": 0.8, "magnetic_order": "none"}, "run_times": {"this_property": ["HSE06 single point with band energies (8 atoms, 54 k-points, bands at 3 k-points): 46 s on 16 vCPUs (Intel Xeon).", "HSE06 single point (8 atoms, 18 k-points): 16 s on 16 vCPUs (Intel Xeon).", "HSE06+SOC single point (8 atoms, 18 k-points): 59 s on 16 vCPUs (Intel Xeon).", "Together these used 32 vCPU-minutes."]}}